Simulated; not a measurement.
{"formula": "CuIn8", "space_group": "I4/mmm", "property": "orbital make-up of the electronic states", "method": {"name": "r²SCAN, with Löwdin's projections of the states", "program": "our DFT code", "known_error": "In our tests on 61 crystals, our DFT code and VASP agreed within 0.05 eV on a centre and 1 point on a share nine times in ten, but another choice of orbitals often changes a share by 10 to 60% of itself, and typically moves a centre by 0.1 eV, or by 0.3 for an early metal's d and 0.7 for a metal's p."}, "notes": ["Our DFT code projects the states on free atoms' orbitals, made orthogonal by Löwdin's method, and our own script averages over energy, so counts and shares are approximate.", "A shell's centre is the mean energy of the middle 80% of its filled states, over all its element's atoms, and its marks are the means around their 10% and 90% points. Its count includes its share of the bonds, so a formally empty shell has one too.", "Energies are from the Fermi level, and states are counted down to −12 eV, or −17 for In 5s and In 5p. A shell may have gaps between its marks, so its centre is a mean and needn't be a level. Weight in a distant band can pull a mark far out, and the centre too.", "Densities of states are of both spins, and are converged to about 5%, except beside narrow peaks and in dips. Those at the Fermi level are averaged over about 0.1 eV, so beside a steep edge they take in its tail.", "The rest of the states lies in shells that aren't named, such as most elements' outer s, or in no orbital, as between the atoms. Most metals' empty p shells aren't projected on, so their neighbours' counts and shares take in part of that weight.", "These states are calculated without spin–orbit coupling, which would split In 5p."], "structure": {"cell": {"a": 9.79, "c": 4.531}, "sites": [["Cu", "2a", 0, 0, 0], ["In", "8h", 0.3427, 0.3427, 0], ["In", "8i", 0.3229, 0, 0]], "relaxed_in": "r²SCAN", "starting_structure": "a calculated one from the Alexandria database"}, "values": {"filled_shells": {"Cu 3d": {"electrons_per_atom": 9.8, "centre_eV": -2.66, "lower_mark_eV": -3.3, "upper_mark_eV": -2.1}, "In 5s": {"electrons_per_atom": 1.3, "centre_eV": -4.63, "lower_mark_eV": -8.7, "upper_mark_eV": -0.9}, "In 5p": {"electrons_per_atom": 1.8, "centre_eV": -3.71, "lower_mark_eV": -8.0, "upper_mark_eV": -0.6}}, "states_at_the_fermi_level_per_eV_per_atom": 0.4, "mean_states_per_eV_per_atom_in_ranges_from_the_fermi_level": {"−1.5 to 0 eV": 0.42, "−0.3 to 0 eV": 0.43, "0 to 0.3 eV": 0.37, "0 to 1.5 eV": 0.41}, "shares_at_the_fermi_level_percent": {"In 5p": 62, "In 5s": 29, "Cu 3d": 2, "the rest": 7}, "states_at_the_fermi_level_per_eV_per_atom_of_its_element": {"Cu 3d": 0.077, "In 5s": 0.13, "In 5p": 0.28}}, "ground_state": {"method": "r²SCAN", "program": "our DFT code", "energy_above_hull_meV_per_atom": 123, "magnetic_order": "none"}, "notes_on_the_results": {"notes": ["Within 1.5 eV of the Fermi level the density of states, per eV and atom and averaged over about 0.1 eV, is highest (0.49) at the upper end of that range. Within 1.5 eV of the Fermi level it is lowest (0.35) at +0.30 eV."]}, "run_times": {"this_property": ["Our DFT code, r²SCAN single point with density of states (9 atoms, 9×9×9 k-mesh, 16×16×16 k-mesh for the density of states): 33 s on 16 vCPUs (AMD EPYC)."]}}